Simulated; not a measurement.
{"formula": "Ca3Al2N4", "space_group": "C2/c", "property": "point defect", "of": {"defect": "N vacancy", "site": ["N", "8f", 0.1632, 0.0734, 0.5817]}, "method": {"name": "DD-RSH-CAM supercell at one k-point, with the atoms held where r²SCAN left them after a search in PBEsol, and corrected for its size", "program": "VASP 6.6.1, with our DFT code for the band gap and the permittivities, and pydefect 0.10.1 for the correction", "known_error": "Seven anion vacancies' levels were 0.2 eV from measured ones on average."}, "notes": ["The remaining notes are on the crystal's structure and ground state.", "The gap in r²SCAN is typically 20 to 30% too narrow, by our tests."], "caution": "Some of these results are doubtful; see the notes after them.", "structure": {"cell": {"a": 10.553, "b": 8.23, "c": 5.495, "beta": 92.14}, "sites": [["Ca", "4e", 0, 0.1014, 0.25], ["Ca", "8f", 0.1157, 0.362, 0.546], ["Al", "8f", 0.2047, 0.1187, 0.912], ["N", "8f", 0.1221, 0.319, 0.0194], ["N", "8f", 0.1632, 0.0734, 0.5817]], "relaxed_in": "r²SCAN", "starting_structure": "a measured one from the Crystallography Open Database"}, "values": {"host_band_gap_eV": 4.49, "stable_charges": [3, 2, 1, 0], "further_charges_may_be_stable": true, "transition_levels": [{"charges": "+3/+2", "above_valence_band_eV": 0.84, "below_conduction_band_eV": 3.65}, {"charges": "+2/+1", "above_valence_band_eV": 1.48, "below_conduction_band_eV": 3.01}, {"charges": "+1/0", "above_valence_band_eV": null, "below_conduction_band_eV": null}]}, "ground_state": {"method": "r²SCAN", "program": "our DFT code", "energy_above_hull_meV_per_atom": 0, "magnetic_order": "none"}, "notes_on_the_results": {"notes": ["Charges from +3 to +1 were calculated, in a supercell of 72 atoms whose images lie 9.9 Å apart. There, at one mean-value k-point, away from Γ, VASP relaxed eight defect structures with PBEsol, and then, with r²SCAN, the best at each charge that the defect held. A relaxation stops, often at its first step in the second functional, once it is predicted to gain under 4 meV more in the first or 8 meV in the second, and that gain is counted. One that runs out of steps may have up to 50 meV left. The size correction (after Kumagai and Oba) uses a static permittivity of 15 to 20 by axis. Of two sites it is on the one that is lowest at a charge of +3, by 0.04 eV in PBEsol. Its other charges were started only there, and on another site its levels may differ.", "VASP then ran DD-RSH-CAM on three of the defect's structures and on the perfect cell, with the atoms held. Those are the states that were stable in r²SCAN or might become so, and the hybrid hasn't tested any other charge. The valence-band top is the perfect cell's highest level, moved by r²SCAN's step from its k-point to the true top, and the gap of 4.5 eV is DD-RSH-CAM's by our DFT code. DD-RSH-CAM's share of exact exchange falls from 100% at short range to 20% at long range, which is the inverse of the crystal's electronic permittivity, and is half way between at 0.3 Å.", "As the Fermi level rises through the gap, the defect's charge seems to go from +3 to +2, then +1, then 0. (+3/+2) lies 0.84 eV above the valence-band top and 3.65 eV below the conduction-band bottom. (+2/+1) lies 1.48 eV above the valence-band top and 3.01 eV below the conduction-band bottom. (+1/0) isn't settled: at a charge of 0, its electron might trap itself in so polar a crystal, and no distortion that would trap it was calculated. It isn't known whether the defect can turn negative.", "Counting from the valence-band top, the study from r²SCAN's energies, in HSE06's gap of 3.7 eV, has (+3/+2) at 0.49 eV; (+2/+1) at 1.15 eV; (+1/0) not settled. That puts (+3/+2) 3.26 eV and (+2/+1) 2.60 eV below HSE06's conduction-band bottom.", "At a charge of +3, its 2 nearest Al (at first 1.89 Å away) move about 0.4 Å outwards. At a charge of +2, with one unpaired electron and 53% of the atoms' spin on five N, its 2 nearest Al (at first 1.89 Å away) move about 0.25 Å outwards. At a charge of +1, its 2 nearest Al (at first 1.89 Å away) move by under 0.05 Å on average.", "The study in r²SCAN has these doubts, which the hybrid hasn't tested. A separate search, for the crystal's doping limits, found this defect lower, with a formation energy at the valence-band top of 5.91 eV at a charge of −1, though perhaps on another site. So a stable charge or a level may be missing or wrong here.", "Another form of this crystal is 5 meV per atom lower, so this one may be unstable to a distortion that this supercell can't hold."]}, "run_times": {"this_property": ["Our DFT code, r²SCAN DFPT permittivity and Born charges with their ground state (18 atoms, 72 k-points, further k-points of its own for the field's response): 42 s on 4 vCPUs (Intel Xeon 6975P-C).", "Our DFT code, RPA@r²SCAN dielectric matrix at one q-point with its ground state (18 atoms, 2 k-points, 995 empty bands, 150 eV screening cutoff): 17 s on 16 vCPUs (AMD EPYC).", "Our DFT code, DD-RSH-CAM single point (18 atoms, 50 k-points): 84 s on 16 vCPUs (AMD EPYC).", "Our DFT code, DD-RSH-CAM's screened stand-in single point with band energies (18 atoms, 50 k-points, bands at 2 k-points): 2.0 min on 16 vCPUs (AMD EPYC).", "Our DFT code, r²SCAN single point (18 atoms, 48 k-points): 7 s on 4 vCPUs (AMD EPYC).", "Our DFT code, HSE06 single point with band energies (18 atoms, 50 k-points, bands at 2 k-points): 86 s on 16 vCPUs (AMD EPYC).", "Our DFT code, r²SCAN single point with band energies (18 atoms, 90 k-points, bands at 4 k-points): 13 s on 4 vCPUs (AMD EPYC).", "Our DFT code, r²SCAN DFPT Γ-point phonons, permittivity and Born charges with their ground state (18 atoms, 72 k-points, further k-points of its own for the field's response): 33 s on 16 vCPUs (AMD EPYC).", "pydefect, finite-size charge corrections, 14 runs: 2 to 3 s each on 4 vCPUs, summing to 29 s.", "Its runs, timed or not, include those on the perfect crystal, and the semilocal search for the defect's structures."]}}